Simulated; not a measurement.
{"formula": "Hg2SnBr8", "space_group": "C2/m", "property": "orbital make-up of the electronic states", "method": {"name": "r²SCAN+rVV10, with Löwdin's projections of the states", "program": "our DFT code", "known_error": "In our tests on 61 crystals, our DFT code and VASP agreed within 0.05 eV on a centre and 1 point on a share nine times in ten, but another choice of orbitals often changes a share by 10 to 60% of itself, and typically moves a centre by 0.1 eV, or by 0.3 for an early metal's d and 0.7 for a metal's p."}, "notes": ["Our DFT code projects the states on free atoms' orbitals, made orthogonal by Löwdin's method, and our own script averages over energy, so counts and shares are approximate.", "A shell's centre is the mean energy of the middle 80% of its filled states, over all its element's atoms, and its marks are the means around their 10% and 90% points. Its count includes its share of the bonds, so a formally empty shell has one too.", "Energies are from the valence-band top, and states are counted down to −17 eV. A shell may have gaps between its marks, so its centre is a mean and needn't be a level. Weight in a distant band can pull a mark far out, and the centre too.", "The shares of the highest filled and the lowest empty state are means over any states that are degenerate with them. Those within 0.3 eV can differ, since a flatter band nearby can outweigh that state.", "The rest of the states lies in shells that aren't named, such as most elements' outer s, or in no orbital, as between the atoms. Most metals' empty p shells aren't projected on, so their neighbours' counts and shares take in part of that weight.", "These states are calculated without spin–orbit coupling, which would split Br 4p, Hg 5d and Sn 5p.", "The remaining notes are on the crystal's structure and ground state.", "The gap of a halide in r²SCAN+rVV10 is typically 25 to 35% too narrow, by our tests."], "structure": {"cell": {"a": 14.448, "b": 7.634, "c": 6.597, "beta": 96.76}, "sites": [["Hg", "4i", 0.1919, 0, 0.675], ["Sn", "2a", 0, 0, 0], ["Br", "4i", 0.1612, 0, 0.2242], ["Br", "4i", 0.3606, 0, 0.6588], ["Br", "8j", 0.0689, 0.2419, 0.7707]], "relaxed_in": "r²SCAN+rVV10", "starting_structure": "a calculated one from the Alexandria database"}, "values": {"filled_shells": {"Hg 5d": {"electrons_per_atom": 9.9, "centre_eV": -5.95, "lower_mark_eV": -6.3, "upper_mark_eV": -4.7}, "Sn 5s": {"electrons_per_atom": 1.2, "centre_eV": -7.98, "lower_mark_eV": -15.1, "upper_mark_eV": -6.1}, "Sn 5p": {"electrons_per_atom": 1.9, "centre_eV": null, "lower_mark_eV": null, "upper_mark_eV": -3.0}, "Br 4p": {"electrons_per_atom": 5.4, "centre_eV": -1.83, "lower_mark_eV": -4.4, "upper_mark_eV": -0.5}}, "shares_within_0.3_eV_of_the_valence_band_top_percent": {"Br 4p": 96, "Hg 5d": 3, "the rest": 1}, "shares_within_0.3_eV_of_the_conduction_band_bottom_percent": {"Br 4p": 58, "Sn 5s": 34, "Hg 5d": 1, "the rest": 7}, "shares_of_the_highest_filled_state_percent": {"Br 4p": 96, "Hg 5d": 4}, "shares_of_the_lowest_empty_state_percent": {"Br 4p": 52, "Sn 5s": 27, "Hg 5d": 1, "the rest": 20}}, "ground_state": {"method": "r²SCAN+rVV10", "program": "our DFT code", "energy_above_hull_meV_per_atom": 74, "magnetic_order": "none"}, "notes_on_the_results": {"notes": ["Part of Sn 5p lies far down, among the s bands, which pull its lower mark down to −14.7 eV, and can pull its centre too, which comes out at −6.50 eV, so neither is given as a value."]}, "run_times": {"this_property": ["Our DFT code, r²SCAN+rVV10 single point with density of states (11 atoms, 4×4×4 k-mesh, 9×9×9 k-mesh for the density of states): 46 s on 16 vCPUs (Intel Xeon)."]}}